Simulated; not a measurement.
{"formula": "SmCu4Ag", "space_group": "F-43m", "property": "orbital make-up of the electronic states", "method": {"name": "r²SCAN, with Löwdin's projections of the states", "program": "our DFT code", "known_error": "In our tests on 61 crystals, our DFT code and VASP agreed within 0.05 eV on a centre and 1 point on a share nine times in ten, but another choice of orbitals often changes a share by 10 to 60% of itself, and typically moves a centre by 0.1 eV, or by 0.3 for an early metal's d and 0.7 for a metal's p."}, "notes": ["Our DFT code projects the states on free atoms' orbitals, made orthogonal by Löwdin's method, and our own script averages over energy, so counts and shares are approximate.", "A shell's centre is the mean energy of the middle 80% of its filled states, over all its element's atoms, and its marks are the means around their 10% and 90% points. Its count includes its share of the bonds, so a formally empty shell has one too.", "Energies are from the Fermi level, and states are counted down to −12 eV, or −17 for Sm 5d. A shell may have gaps between its marks, so its centre is a mean and needn't be a level. Weight in a distant band can pull a mark far out, and the centre too.", "Densities of states are of both spins, and are converged to about 5%, except beside narrow peaks and in dips. Those at the Fermi level are averaged over about 0.1 eV, so beside a steep edge they take in its tail.", "The d shell of Sm is wide enough to take in part of the neighbours' states, so its weight in the filled states and at the Fermi level can be too high.", "The remaining notes are on the crystal's structure and ground state.", "Sm is calculated as trivalent, with its 4f electrons held in the core, so their moment and levels are left out. Its PAW file is pslibrary's, regenerated with an added f projector that was set by agreement with VASP."], "caution": "Some of these results are doubtful; see the notes after them.", "structure": {"cell": {"a": 7.137}, "sites": [["Sm", "4a", 0, 0, 0], ["Cu", "16e", 0.6234, 0.6234, 0.6234], ["Ag", "4c", 0.25, 0.25, 0.25]], "relaxed_in": "r²SCAN", "starting_structure": "a calculated one from the Materials Project"}, "values": {"filled_shells": {"Sm 5d": {"electrons_per_atom": 2.7, "centre_eV": -2.64, "lower_mark_eV": -5.6, "upper_mark_eV": -0.2}, "Cu 3d": {"electrons_per_atom": 9.7, "centre_eV": -3.04, "lower_mark_eV": -4.2, "upper_mark_eV": -2.1}, "Ag 4d": {"electrons_per_atom": 9.8, "centre_eV": -5.04, "lower_mark_eV": -5.7, "upper_mark_eV": -3.4}}, "states_at_the_fermi_level_per_eV_per_atom": 0.48, "mean_states_per_eV_per_atom_in_ranges_from_the_fermi_level": {"−1.5 to 0 eV": 0.33, "−0.3 to 0 eV": 0.66, "0 to 0.3 eV": 0.33, "0 to 1.5 eV": 0.25}, "shares_at_the_fermi_level_percent": {"Sm 5d": 33, "Cu 3d": 22, "Ag 4d": 1, "the rest": 44}, "states_at_the_fermi_level_per_eV_per_atom_of_its_element": {"Sm 5d": 0.95, "Cu 3d": 0.16, "Ag 4d": 0.026}}, "ground_state": {"method": "r²SCAN", "program": "our DFT code", "energy_above_hull_meV_per_atom": 0, "magnetic_order_without_4f_moments": "none"}, "notes_on_the_results": {"notes": ["Within 1.5 eV of the Fermi level the density of states, per eV and atom and averaged over about 0.1 eV, is highest (0.66) at −0.15 eV. It stays above half of that from −0.47 to +0.08 eV. Within 1.5 eV of the Fermi level it is lowest (0.044) at +1.15 eV.", "The rest of the states lies in shells that aren't named, such as most elements' outer s, or in no orbital, as between the atoms. At the Fermi level it is so large that the named shells are a poor description. Most metals' empty p shells aren't projected on, so their neighbours' counts and shares take in part of that weight."]}, "run_times": {"this_property": ["Our DFT code, r²SCAN single point with density of states (6 atoms, 9×9×9 k-mesh, 16×16×16 k-mesh for the density of states): 26 s on 4 vCPUs (AMD EPYC)."]}}